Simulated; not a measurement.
{"formula": "C15H15MnN4O5", "space_group": "P-1", "property": "Bader charges", "method": {"name": "r²SCAN+rVV10, with Bader's analysis of the density", "program": "our DFT code", "known_error": "In our tests on over 100 crystals, our DFT code's and VASP's mean charges of an element differed by 0.01 e in the median, and by about 0.3 e at most, in perchlorates, where our DFT code's match a calculation with all the electrons."}, "notes": ["Sites are numbered by element in the order of the structure's list, and are given only where an element's atoms differ by 0.05 e or more.", "A Bader charge is not an oxidation state: in a salt it's usually smaller, and in an alloy it also counts how the atoms share the space.", "Our own script averages the atoms' charges, and gives any maximum of the density on a bond between two like atoms of a non-metal or metalloid to those atoms.", "The remaining notes are on the crystal's structure and ground state.", "In a crystal of molecules, the gap in r²SCAN+rVV10 was typically 35 to 45% narrower than by G₀W₀ in our tests."], "structure": {"cell": {"a": 8.017, "b": 10.202, "c": 10.596, "alpha": 103.88, "beta": 111.47, "gamma": 92.39}, "sites": [["Mn", "2i", 0.2116, 0.1582, 0.2842], ["C", "2i", 0.0226, 0.3866, 0.1692], ["C", "2i", 0.0423, 0.6759, 0.3527], ["C", "2i", 0.1392, 0.5668, 0.4048], ["C", "2i", 0.1475, 0.3315, 0.0918], ["C", "2i", 0.1868, 0.1059, 0.4243], ["C", "2i", 0.1866, 0.9838, 0.1889], ["C", "2i", 0.2122, 0.9142, 0.8337], ["C", "2i", 0.2132, 0.0524, 0.8115], ["C", "2i", 0.2543, 0.5645, 0.5382], ["C", "2i", 0.2966, 0.7269, 0.8991], ["C", "2i", 0.3106, 0.4353, 0.5247], ["C", "2i", 0.3627, 0.8497, 0.8897], ["C", "2i", 0.3922, 0.62, 0.9555], ["C", "2i", 0.44, 0.3846, 0.6378], ["C", "2i", 0.4474, 0.148, 0.3605], ["O", "2i", 0.1593, 0.3851, 0.0023], ["O", "2i", 0.172, 0.0747, 0.5176], ["O", "2i", 0.1794, 0.8692, 0.1383], ["O", "2i", 0.2315, 0.2353, 0.1295], ["O", "2i", 0.4053, 0.8715, 0.5886], ["N", "2i", 0.0603, 0.8337, 0.8078], ["N", "2i", 0.114, 0.7207, 0.8488], ["N", "2i", 0.1309, 0.4427, 0.3183], ["N", "2i", 0.233, 0.3607, 0.3899], ["H", "2i", 0.0429, 0.5335, 0.8739], ["H", "2i", 0.0692, 0.7656, 0.4408], ["H", "2i", 0.085, 0.7045, 0.2749], ["H", "2i", 0.1039, 0.3566, 0.6988], ["H", "2i", 0.0986, 0.0576, 0.7189], ["H", "2i", 0.2098, 0.1277, 0.9031], ["H", "2i", 0.2958, 0.6472, 0.6334], ["H", "2i", 0.3367, 0.0808, 0.7978], ["H", "2i", 0.3387, 0.5185, 0.8823], ["H", "2i", 0.3712, 0.3157, 0.6739], ["H", "2i", 0.3763, 0.6156, 0.0526], ["H", "2i", 0.5032, 0.8865, 0.9182], ["H", "2i", 0.4651, 0.6706, 0.3984], ["H", "2i", 0.4641, 0.3586, 0.023], ["H", "2i", 0.5172, 0.4709, 0.7279]], "relaxed_in": "r²SCAN+rVV10", "starting_structure": "a measured one from the Crystallography Open Database"}, "values": {"mean_charges_e": {"Mn": 1.28, "C": 0.48, "O": -1.22, "N": -0.84, "H": 0.07}, "charges_of_unlike_sites_e": {"C1": 0.72, "C2": 0.0, "C3": 0.41, "C4": 1.8, "C5": 0.95, "C6": 0.97, "C7": 0.5, "C8": -0.01, "C9": -0.01, "C10": 0.41, "C11": 0.5, "C12": -0.01, "C13": -0.01, "C14": -0.01, "C15": 0.95, "N1": -0.8, "N2": -0.88, "N3": -0.88, "N4": -0.8, "H1": 0.16, "H2": 0.07, "H3": 0.07, "H4": 0.03, "H5": 0.05, "H6": 0.09, "H7": 0.1, "H8": 0.04, "H9": 0.03, "H10": 0.04, "H11": 0.05, "H12": 0.1, "H13": 0.05, "H14": 0.09, "H15": 0.04}, "mean_basin_volumes_Å3": {"Mn": 7.9, "C": 9.2, "O": 18.1, "N": 10.6, "H": 6.3}}, "ground_state": {"method": "r²SCAN+rVV10", "program": "our DFT code", "energy_above_hull_meV_per_atom": 241, "magnetic_order": "none"}, "notes_on_the_results": {"notes": ["The basins leave out 3% of the cell, where the density is under 0.001 electrons per bohr³."]}, "run_times": {"this_property": ["Our DFT code, r²SCAN+rVV10 single point with Bader charges (80 atoms, 60 k-points): 56 s on 16 vCPUs (AMD EPYC)."]}}